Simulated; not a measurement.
{"formula": "LaCe2CuN4", "space_group": "Cmcm", "property": "refractive index and optical absorption", "method": {"name": "r²SCAN by independent particles, moved to HSE06's gap, without excitons, local fields, phonons or spin–orbit coupling", "program": "dft", "known_error": "In our tests on 54 crystals with direct gaps over 1.2 eV, it missed the refractive index measured below the gap by 3% on average, while Abbe numbers were about a quarter too high, and absorption near the edge was often only half the measured."}, "notes": ["The onsets share the error of HSE06's gap. In our three tests on gaps that end in an empty f level, HSE06 without spin–orbit coupling lay 0 to 1.1 eV above the measured optical gap.", "Coordinates of k are in the reciprocal axes of the conventional cell.", "The remaining notes are on the crystal's structure and ground state.", "The gap in r²SCAN is typically 20 to 30% too narrow, by our tests."], "caution": "Some of these results are doubtful; see the notes after them.", "structure": {"cell": {"a": 3.552, "b": 11.579, "c": 11.674}, "sites": [["La", "4c", 0, 0.102, 0.25], ["Ce", "8f", 0, 0.3682, 0.0573], ["Cu", "4c", 0, 0.8371, 0.25], ["N", "4a", 0, 0, 0], ["N", "4c", 0, 0.4464, 0.25], ["N", "8f", 0, 0.2645, 0.6129]], "relaxed_in": "r²SCAN", "starting_structure": "a calculated one from the Alexandria database"}, "values": {"refractive_index_at_long_wavelengths": 3.17, "electronic_permittivity": 10.1, "refractive_index_at_589_nm": 4.09, "refractive_index_at_589_nm_by_polarisation": {"along a": 4.16, "along b": 4.0, "along c": 4.13}, "birefringence_at_long_wavelengths": 0.051, "birefringence_at_589_nm": 0.159, "abbe_number": null, "onset_of_direct_absorption_at_1_per_μm_eV": 1.88, "onset_above_band_gap_eV": 0.04, "onset_of_direct_absorption_at_10_per_μm_eV": 2.03, "direct_absorption_at_589_nm_per_μm": 12, "efficiency_of_an_ideal_solar_cell_0.5_μm_thick_by_direct_absorption_percent": 24.8}, "ground_state": {"method": "r²SCAN", "program": "dft", "energy_above_hull_meV_per_atom": 0, "magnetic_order": "none"}, "notes_on_the_results": {"notes": ["Every transition is moved up by 0.58 eV, which makes the least direct gap 1.84 eV, as in HSE06. That is also its band gap.", "The transition across r²SCAN's least direct gap, at a point near k = (0, 0.68, 0), is weak: its Kane energy 2|p|²/m is 0.08 eV, as a mean over polarisations (0.00 along a, 0.00 along b and 0.24 along c). No transition at that point up to 3.0 eV higher has a mean Kane energy of 1 eV.", "Some polarisation reaches 1 per μm at 1.84 eV, and at 1.95 eV all of them do, a spread of 0.12 eV. By axis, it is first reached at 1.95 eV along a, 1.94 eV along b and 1.84 eV along c.", "Up to 9 eV, the mean ε₂, smoothed by 0.1 eV, has peaks of 11 at 3.4 eV, 8.5 at 4.5 eV, 7.3 at 5.9 eV and 7.3 at 7.6 eV.", "Light of 589 nm lies above the direct gap, so the index there is the real part of a complex one, which we haven't tested and which can change fast with the wavelength. The mean index rises by 0.0130 from 656 to 486 nm, for an Abbe number of 239.1, which doesn't count, since the crystal absorbs at or near those wavelengths.", "Sunlight (AM1.5G) offers 18.6 mA/cm² above the band gap of 1.84 eV, of which a film 500 nm thick on a mirror, with no reflection at its front, absorbs 17.5. With only the radiative loss of a perfect absorber with that gap, a film's efficiency would be 24.8%.", "r²SCAN misplaces the f levels of La and Ce, so the transitions from or to them are unreliable.", "Spin–orbit coupling, which is left out, narrows the band gap by 0.05 eV, and may move the onsets by as much."]}, "run_times": {"this_property": ["HSE06 single point with band energies (16 atoms, 96 k-points, bands at 3 k-points): 8.4 min on 16 vCPUs (Intel Xeon).", "r²SCAN single point with independent-particle optics (16 atoms, 80 k-points, 40-point k-mesh for the optics, 197 bands, k·p interpolation between the k-points): 2.7 min on 4 vCPUs (Intel Xeon).", "r²SCAN single point with independent-particle optics (16 atoms, 80 k-points, 1 k-point for the optics, 94 empty bands): 54 s on 4 vCPUs (Intel Xeon).", "Together these used 2.5 vCPU-hours."]}}